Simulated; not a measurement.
{"formula": "SiSe2", "space_group": "P2_1/c", "property": "spin–orbit splittings at the band edges", "method": {"name": "r²SCAN with spin–orbit coupling", "program": "dft", "known_error": "In our tests on 11 semiconductors with no atom heavier than tellurium, r²SCAN's split-off energies were typically 5% under the measured ones (in Carrier and Wei, arXiv:cond-mat/0403409), while its gaps are usually too narrow, and its spin splittings have had only one test against measurement (Sakano et al., arXiv:1205.3005)."}, "notes": ["The bands, and so the gap, were made self-consistent with spin–orbit coupling, with no atom moved.", "The crystal has an inversion, which with time reversal keeps every level twofold, so no band's spins are split.", "Coordinates of k are in the reciprocal axes of the conventional cell.", "The remaining notes are on the crystal's structure and ground state.", "A crystal with this formula and space group has been made, but this one began from another, predicted structure, and needn't have the same arrangement of atoms.", "The gap in r²SCAN+rVV10 is typically 20 to 30% too narrow, by our tests."], "values": {"r²SCAN_gap_without_the_coupling_eV": 2.55, "r²SCAN_gap_with_the_coupling_eV": 2.55, "valence_top_at": "near k = (0.33, 0.38, 0.4)", "conduction_bottom_at": "near k = (0.46, 0, −0.31)", "valence_spin_splitting_meV": 0, "valence_spin_splitting_coefficient_α_eV_Å": 0, "conduction_spin_splitting_meV": 0, "conduction_spin_splitting_coefficient_α_eV_Å": 0}, "measured": ["Measured on SiSe2 (phase not stated): band gap 2.4 eV."], "structure": {"cell": {"a": 6.453, "b": 8.231, "c": 6.161, "beta": 102.83}, "sites": [["Si", "4e", 0.1232, 0.1351, 0.1182], ["Se", "4e", 0.236, 0.6093, 0.509], ["Se", "4e", 0.2567, 0.1354, 0.4944]], "relaxed_in": "r²SCAN+rVV10", "starting_structure": "a guess, made by putting other elements into another crystal's structure, and relaxing or resizing it with learned potentials"}, "ground_state": {"method": "r²SCAN+rVV10", "program": "dft", "energy_above_hull_meV_per_atom": 0, "magnetic_order": "none"}, "notes_on_the_results": {"notes": ["Without the coupling, neither edge is a threefold level that lies clear of the other bands, so no split-off energy is given."]}, "run_times": {"this_property": ["r²SCAN single point, 2 runs (12 atoms): 8 s (36 k-points) and 26 s (126 k-points) on 4 vCPUs (AMD EPYC).", "r²SCAN single point with band energies, 3 runs (12 atoms, 36 k-points): from 8 s (bands at 61 k-points) to 10 s (bands at 87 k-points) on 16 vCPUs (AMD EPYC), summing to 27 s.", "r²SCAN+SOC single point with band energies (12 atoms, 36 k-points, with a search for the band edges over many further k-points): 16 s on 16 vCPUs (AMD EPYC).", "Together these used 14 vCPU-minutes."]}}